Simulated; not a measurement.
{"formula": "ZrZn2Al5", "space_group": "I4/mmm", "property": "plasma frequency and Fermi velocity", "method": {"name": "r²SCAN", "program": "The DFT code and BoltzTraP2 26.3.1", "known_error": "In our tests on 28 metals, its plasma frequencies missed the measured ones by 13% in the median and were mostly too high, most of all in the magnets Fe and FeSn, at 1.7 and 2.6 times the measured."}, "notes": ["BoltzTraP2 interpolated the bands from 2511 irreducible k-points. The sums over the Fermi surface are at 300 K, without spin–orbit coupling. The plasma frequency is Drude's, unscreened. All electrons are taken to have one mean free path λ, which isn't calculated. Correlations that make electrons heavier are left out."], "values": {"plasma_frequency_eV": 4.7, "rms_fermi_velocity_1e5_m_per_s": 5.72, "resistivity_times_mean_free_path_1e-16_ohm_m2": 13.9, "lowest_plasma_frequency_eV": 4.48, "highest_plasma_frequency_eV": 5.1, "resistivity_times_mean_free_path_along_best_axis_1e-16_ohm_m2": 11.3, "resistivity_times_mean_free_path_along_worst_axis_1e-16_ohm_m2": 15.7}, "structure": {"cell": {"a": 3.939, "c": 16.879}, "sites": [["Zr", "2a", 0, 0, 0], ["Zn", "4e", 0, 0, 0.2567], ["Al", "2b", 0, 0, 0.5], ["Al", "8g", 0, 0.5, 0.1298]], "relaxed_in": "r²SCAN", "starting_structure": "a calculated one from the Alexandria database"}, "ground_state": {"method": "r²SCAN", "program": "dft", "energy_above_hull_meV_per_atom": 95, "magnetic_order": "none"}, "notes_on_the_results": {"notes": ["The plasma frequency is 4.48 eV in the ab plane and 5.10 along c, with a root mean square of 4.70. On their own k-mesh, these sums have 0.42 states per eV and atom at the Fermi level.", "The resistivity times λ is 15.7 × 10⁻¹⁶ Ω m² in the ab plane and 11.3 along c, with a harmonic mean of 13.9."]}, "run_times": {"this_property": ["r²SCAN single point with band energies, 2 runs (8 atoms, 400 k-points): 13 s (bands at 65 k-points) and 22 s (bands at 157 k-points) on 4 vCPUs (Intel Xeon).", "r²SCAN single point with band energies, 7 runs (8 atoms, 400 k-points): from 8 s (bands at 320 k-points) to 35 s (bands at 2,511 k-points) on 16 vCPUs (Intel Xeon), summing to 1.7 min.", "BoltzTraP2, band interpolation and Boltzmann transport, 5 runs (8 atoms, 6 bands): from 9 s (65 irreducible k-points) to 59 s (2,511 irreducible k-points) on 4 vCPUs (AMD EPYC), summing to 1.8 min.", "Together these used 37 vCPU-minutes."]}}